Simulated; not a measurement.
{"formula": "RbBi2", "space_group": "Fd-3m", "property": "the elastic constants, and the bulk, shear and Young's moduli, in a hybrid", "method": {"name": "small strains in a hybrid, starting from the crystal as relaxed in HSEsol", "program": "dft", "run_in": "HSEsol", "as_run": ["The DFT code strained the relaxed crystal in HSEsol. Its stresses are corrected for a coarse k-mesh by runs of r²SCAN. r²SCAN has next to no gap there, so a second coarse mesh checks that correction."], "in_general": "The crystal is strained slightly along each independent direction, in the hybrid that relaxed it and its own magnetic order. Each cell's atoms are relaxed on a coarse k-mesh, and r²SCAN's change of stress on a fine one corrects for that, except in a magnetic or correlated insulator, or where a strain nearly closes r²SCAN's gap. The moduli are Hill's means at 0 K. The DFT code relaxes the crystal and each strained cell's atoms, and gives the stresses. Our own scripts combine them and fit the constants.", "caveats": ["Those differ slightly, which adds to the error of any difference between the runs, and can by itself fail a check."]}, "structure": {"origin_choice": 2, "cell": {"a": 9.517}, "sites": [["Rb", "8a", 0.125, 0.125, 0.125], ["Bi", "16d", 0.5, 0.5, 0.5]], "relaxed_in": "HSEsol", "starting_structure": "a calculated one from the Materials Project"}, "values": {"bulk_modulus_in_GPa": 33, "shear_modulus_in_GPa": 11, "Young's_modulus_in_GPa": 29}, "notes_on_the_results": {"notes": ["The DFT code strained the relaxed crystal in HSEsol. Its stresses are corrected for a coarse k-mesh by runs of r²SCAN. r²SCAN has next to no gap there, so a second coarse mesh checks that correction.", "Elastic constants in GPa (atoms relaxed under strains of about 2%): C₁₁ = 48.2, C₁₂ = 25.9, C₄₄ = 10.3.", "A polycrystal, by Hill's mean: bulk modulus 33.3 GPa, shear modulus 10.7 GPa, Young's modulus 28.9 GPa, Poisson's ratio 0.36.", "With 125 k-points on the coarse mesh in place of 64, the bulk and shear moduli are 33.2 and 8.3 GPa, and single strains' stiffnesses move by up to 27%.", "Held at HSEsol's lattice and not its own, and with its atoms relaxed, r²SCAN gives a bulk modulus of 36.8 GPa and a shear modulus of 11.4 GPa."], "on_the_method": {"caveats": ["With 125 k-points on the coarse mesh in place of 64, the bulk and shear moduli are 33.2 and 8.3 GPa, and single strains' stiffnesses move by up to 27%."]}}, "run_times": {"this_calculation": ["r²SCAN relaxation in a fixed cell for the elastic constants, 3 runs (6 atoms, 10×10×10 k-mesh): from 4 s (1 step) to 36 s (3 steps) on 16 vCPUs, summing to 61 s.", "HSEsol relaxation in a fixed cell for the elastic constants, 2 runs (6 atoms, 4×4×4 k-mesh): 88 s (3 steps) and 1.9 min (2 steps) on 16 vCPUs (AMD EPYC).", "r²SCAN single point for the elastic constants, 4 runs (6 atoms): from 5 s (4×4×4 k-mesh) to 6 s (5×5×5 k-mesh) on 4 vCPUs (AMD EPYC), summing to 22 s.", "r²SCAN single point for the elastic constants, 2 runs (6 atoms, 10×10×10 k-mesh): 9 to 15 s each on 16 vCPUs.", "HSEsol single point for the elastic constants, 2 runs (6 atoms, 5×5×5 k-mesh): 48 to 78 s each on 16 vCPUs.", "Together these used 1.9 vCPU-hours."]}}